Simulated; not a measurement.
{"molecule": "WCl5(py)", "what": "The cross section and rate for the ionisation of pentachloro(pyridine)tungsten by electrons, with its polarisability, in the gas", "formula": "C5H5Cl5NW", "ligands": {"py": "pyridine"}, "about": "Each species is calculated as one molecule in vacuum, in its lowest form found. Molecules are chosen to fill series, and some have never been made.", "series": ["The ions of MCl5(py), in the gas", "The ions of WCl5L (L neutral), in the gas"], "method": {"structure": "The lowest form found of the neutral, a doublet, from starts that the learned potential OrbMol-v2 proposed. It was relaxed in ωB97X-D3(BJ), in PySCF.", "cross_section": "The binary-encounter-Bethe (BEB) model of Kim and Rudd (Phys. Rev. A 50, 3954), a formula with no fitted constant, on the binding and kinetic energies of Hartree–Fock orbitals from PySCF 2.15.1. Those are in def2-TZVP. The level with the largest share (87%) of the orbital that ωB97X-D3(BJ)'s ion lacks is moved to ωB97M-V's vertical ionisation energy, as is any that lies above that, and the others keep Hartree–Fock's energies, which are often too deep. The rates depend strongly on those levels, so they're rougher than the peak. It's the total over all the ions that a collision gives, but leaves out excitation followed by autoionisation. Orbitals of like energies are listed together. Atoms beyond Ne have that basis uncontracted, and SBKJC core potentials, after Huo and Kim (Chem. Phys. Lett. 319, 576). Ionisation from those cores is left out.", "on_G₀W₀'s_levels": "The same sum, on ωB97X-D3(BJ)'s orbitals in that basis, with their binding energies from PySCF's G₀W₀ (density-fitted, by analytic continuation), and with no level moved. Each estimates a band of the photoelectron spectrum, without spin–orbit coupling, though beyond about 20 eV a real band often breaks up into satellites. Levels that DFT puts deeper than 40 eV only keep DFT's energies, and are marked so. A level's make-up is Löwdin's, in the free atoms' orbitals. Each spin has levels of its own, which only roughly stand for the ion's multiplets.", "dipole_and_polarisability": "ωB97M-V without its VV10 term, in PySCF, with all electrons in x2c-TZVPPall and diffuse functions. The polarisability is the electronic part alone, from the dipole in small static fields."}, "checks_against_measurements": ["On 1 measured peak cross section of a transition metal's compound, BEB on Hartree–Fock's levels is off by 0.30 Å² (2.0%), but that is too few to judge. BEB on G₀W₀'s levels is off by 9.7%.", "The rates, and the cross sections away from the peak, aren't checked.", "On 23 measured first photoelectron bands of transition metals' compounds (mostly closed shells), G₀W₀ is off by a mean of 0.25 eV (2.6%) and at most 0.7 eV, which passes the limit of 5% that was set beforehand. Their deeper levels aren't checked.", "On 16 measured polarisabilities (of hydrides, halides, three metallocenes and OsO4), ωB97M-V is off by a mean of 0.31 Å³ (3.6%), which passes the limit of 6% that was set beforehand, as do its trends. It had no case like this one, so this counts as unchecked."], "doubts": ["Some of these results are doubtful; see the notes after them."], "vertical_ionisation_energy_eV": {"ωB97M-V": 8.26, "PBE0-D3(BJ)": 7.92, "r²SCAN-D4": 7.64, "B2GP-PLYP-D3(BJ)": 7.7}, "Hartree–Fock_orbitals_[binding_eV,kinetic_eV,electrons]": [[10.7, 40.7, 1, "moved to the ionisation energy"], [11.0, 30.0, 2], [11.4, 25.9, 3], [11.6, 30.5, 1], [12.0, 25.6, 4], [12.2, 25.3, 4], [12.6, 24.0, 1], [12.6, 30.3, 3], [13.7, 23.8, 2], [14.0, 22.2, 1], [14.0, 32.9, 2], [14.1, 24.9, 2], [14.4, 23.6, 2], [14.9, 22.3, 2], [15.3, 31.8, 2], [15.4, 38.0, 2], [15.5, 26.9, 2], [15.8, 32.7, 1], [16.3, 26.3, 2], [16.7, 27.8, 1], [17.4, 32.8, 2], [17.7, 34.1, 2], [17.8, 36.1, 1], [18.9, 35.2, 2], [19.5, 42.0, 2], [21.1, 28.0, 2], [24.7, 42.4, 4], [28.9, 16.2, 4], [29.4, 15.7, 2], [29.4, 20.5, 1], [29.4, 31.6, 1], [29.6, 27.7, 1], [29.7, 39.1, 1], [30.2, 15.9, 2], [31.0, 42.5, 2], [36.2, 49.9, 2], [56.6, 50.6, 2], [58.1, 50.4, 2], [59.1, 50.2, 2], [98.6, 37.0, 2], [307.5, 435.9, 10], [426.1, 601.9, 2]], "BEB_cross_section_Å²": {"10 eV": 0.158, "12 eV": 0.563, "15 eV": 3.53, "20 eV": 10.3, "30 eV": 20.1, "50 eV": 28.4, "70 eV": 30.2, "100 eV": 29.4, "200 eV": 23.3, "500 eV": 13.6, "1000 eV": 8.25}, "its_peak": {"eV": 74, "Å²": 30.2}, "BEB_rate_coefficient_for_Maxwellian_electrons_m³_per_s": {"kT = 2 eV": {"value": 5.7e-16, "with_the_methods'_highest_and_lowest_ionisation_energies": [5.7e-16, 6.5e-16]}, "kT = 3 eV": {"value": 5.1e-15, "with_the_methods'_highest_and_lowest_ionisation_energies": [5.1e-15, 5.4e-15]}, "kT = 5 eV": {"value": 3.6e-14, "with_the_methods'_highest_and_lowest_ionisation_energies": [3.6e-14, 3.7e-14]}, "kT = 10 eV": {"value": 2e-13, "with_the_methods'_highest_and_lowest_ionisation_energies": [2e-13, 2e-13]}}, "on_G₀W₀'s_levels": {"G₀W₀_levels_[binding_eV,kinetic_eV,electrons,make-up]": [[8.1, 43.8, 1, "51% W 5d, 46% Cl 3p"], [10.4, 26.4, 3, "98% Cl 3p"], [10.6, 30.2, 2, "71% C 2p, 27% Cl 3p"], [10.8, 25.8, 3, "96% Cl 3p"], [11.0, 26.4, 5, "90% Cl 3p"], [11.4, 29.7, 3, "74% Cl 3p"], [11.6, 32.4, 2, "50% C 2p, 26% Cl 3p"], [12.4, 24.5, 2, "91% Cl 3p"], [12.5, 33.1, 2, "56% Cl 3p"], [12.7, 24.1, 3, "89% Cl 3p"], [13.1, 25.0, 2, "58% Cl 3p, 24% W 5d"], [13.2, 30.4, 1, "39% Cl 3p, 32% W 5d"], [13.4, 26.7, 2, "63% Cl 3p, 21% W 5d"], [13.8, 28.2, 4, "57% Cl 3p"], [14.0, 36.0, 2, "48% C 2p, 22% H 1s"], [14.5, 26.9, 2, "68% Cl 3p"], [15.1, 30.3, 2, "50% C 2p, 36% N 2p"], [15.9, 34.9, 4, "54% C 2p"], [17.2, 35.8, 2, "39% C 2p, 37% H 1s"], [17.4, 42.4, 2, "74% C 2p"], [18.9, 27.9, 2, "50% C 2p, 23% H 1s"], [21.7, 43.1, 4, "42% C 2p, 29% C 2s"], [24.1, 16.4, 4, "91% Cl 3s"], [24.5, 15.9, 2, "88% Cl 3s"], [24.8, 27.8, 2, "60% Cl 3s, 23% C 2s"], [25.1, 32.4, 2, "40% Cl 3s, 34% C 2s"], [25.2, 16.7, 2, "75% Cl 3s"], [26.4, 43.0, 2, "52% C 2s, 25% C 2p"], [30.5, 50.3, 2, "39% N 2s, 32% C 2s"], [51.7, 50.3, 5, "98% W 5p", "DFT's"], [52.3, 50.2, 1, "98% W 5p", "DFT's"], [87.8, 37.4, 2, "98% W 5s", "DFT's"], [281.5, 435.4, 10, "99% C 1s", "DFT's"], [394.5, 601.3, 2, "100% N 1s", "DFT's"]], "BEB_cross_section_Å²": {"10 eV": 0.167, "12 eV": 1.47, "15 eV": 6.08, "20 eV": 14.5, "30 eV": 25.8, "50 eV": 34.5, "70 eV": 36.0, "100 eV": 34.6, "200 eV": 26.9, "500 eV": 15.6, "1000 eV": 9.36}, "its_peak": {"eV": 70, "Å²": 36.0}, "BEB_rate_coefficient_for_Maxwellian_electrons_m³_per_s": {"kT = 2 eV": 9.5e-16, "kT = 3 eV": 7.9e-15, "kT = 5 eV": 5.1e-14, "kT = 10 eV": 2.6e-13}, "agreement": "Its first level, at 8.13 eV, is within 1% of ωB97M-V's vertical ionisation energy without its spin–orbit shift. Its peak is 19% above that on Hartree–Fock's levels, and its rate at kT = 3 eV is 56% above theirs."}, "in_ωB97M-V": {"dipole_moment_D": 7.56, "mean_polarisability_Å³": 27.6}, "atoms_in_ωB97X-D3(BJ)_Å": "W 0.000 0.000 0.000; Cl 1.936 -1.137 -0.386; Cl -2.200 0.510 0.300; Cl -0.219 0.370 -2.283; Cl 0.867 2.066 0.285; Cl 0.194 -0.431 2.275; C -0.495 -3.092 0.506; C -1.009 -4.374 0.364; C -1.947 -4.618 -0.638; C -2.337 -3.562 -1.460; C -1.780 -2.307 -1.251; N -0.875 -2.078 -0.287; H 0.238 -2.853 1.276; H -0.671 -5.165 1.036; H -2.369 -5.617 -0.776; H -3.067 -3.699 -2.260; H -2.053 -1.452 -1.870", "notes_on_the_results": {"doubts": ["ωB97M-V lies 0.34 eV outside the other functionals' range for the vertical ionisation energy, so the main value is unsure. In smaller compounds of transition metals where it did so, CCSD(T) usually lay towards the others."]}, "run_times": ["ωB97X-D3(BJ) relaxations of a neutral species, with its vibrations, and its single points in four functionals and with spin–orbit coupling, and its ions at that structure, its Hartree–Fock orbitals and its dipole in small fields, in PySCF (17 atoms): 5,389 s on 16 vCPUs (AMD EPYC).", "ωB97X-D3(BJ) single points of a neutral and its cation, with the neutral's Hartree–Fock orbitals and G0W0 levels, in PySCF (17 atoms): 700 s on 16 vCPUs (AMD EPYC)."]}